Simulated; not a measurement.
{"material": "amorphous La₈₈Ti₁₂ oxide", "nominal_atomic_percent": {"La": 34.38, "O": 60.94, "Ti": 4.69}, "how_its_cells_were_made": "The learned potential PET-MAD-S 1.6 cooled 6 melts of about 99 atoms (starting temperature 3500 to 4000 K) at 78 to 89 K/ps, with its pressure corrected to DFT's, to 45% of their starting temperature, and then to 300 K in a few ps. VASP, in r²SCAN+rVV10 without spin, then relaxed each glass's atoms and volume at 0 K. Springs kept the hot anions from pairing. So fast a quench leaves more disorder than a real glass has, and the composition may really crystallise or unmix.", "cells": 6, "density": {"method": "The volume that VASP's r²SCAN+rVV10 gave after the learned potential's quench.", "known_error": "It was 4% from the measured density (root mean square) in 45 oxide glasses and dense films.", "g_per_cm3": 6.06}, "thermal_conductivity": {"method": "Calculated by the harmonic theory of Allen and Feldman, in r²SCAN+rVV10 without spin, by our plane-wave PAW DFT code. That relaxed each cell's atoms again at its volume, to 0.003 eV/Å, and found its force constants by perturbation theory, at 500 eV and Γ. They were interpolated to 4×4×4 wavevectors, with the long-ranged forces of the Born charges. A mode's diffusivity sums its couplings to the others by the heat flux, and we gave that sum's delta function a Gaussian's standard deviation of 0.81 to 0.83 meV, which is four spacings of the lower half of the modes. The modes have Bose–Einstein statistics, and the structure is frozen at every temperature. Anharmonicity, the long free paths of sound waves, any electrons' heat and a film's interfaces are left out.", "known_error": "It usually reads low, and it failed its check on films. For about 55 bulk oxide glasses at room temperature, it gave a median 0.8 of the measured value, and 0.65 to 1.1 for eight in ten. About a quarter of those were measured as diffusivities, which we multiplied by our own heat capacities. For 19 oxide and nitride films the median was 0.8 too, but that range was 0.5 to 1.6, and it predicted the changes between one laboratory's films no better than assuming none. In–Zn and In–Ga–Zn oxides read 0.45 to 0.75, and no oxide of Hf or Zr could be checked. Other temperatures are nearly unchecked, and the cold values can be much lower still, as Si₃N₄'s was at 100 K.", "numerical_tests": "In tests on three to fourteen oxide cells each, other k-points, a higher cutoff or HSE06 moved the value at 300 K by under 2%. Twice the atoms moved Al₂O₃'s by 2%, and SiO₂'s by −1 ± 8%. VASP's force constants, with our own sum, agreed within 3% in two cells.", "cautions": ["Some of these results are doubtful; see the notes after them."], "at_300_k_w_per_m_k": 0.755, "its_standard_error_over_the_cells": 0.007, "by_cell_at_300_k_w_per_m_k": {"1": 0.738, "2": 0.773, "3": 0.762, "4": 0.761, "5": 0.765, "6": 0.731}, "thermal_diffusivity_at_300_k_mm2_per_s": 0.354, "by_temperature_w_per_m_k": {"100 K": 0.448, "150 K": 0.582, "200 K": 0.666, "250 K": 0.72, "300 K": 0.755, "400 K": 0.796, "500 K": 0.817, "600 K": 0.83}, "notes_on_the_results": {"cautions": ["In cells 1 and 2, some interpolated modes away from Γ are imaginary, and are left out."]}}, "minimum_thermal_conductivity": {"method": "Cahill and Pohl's formula, for comparison, with the speeds of sound from Voigt's averages of VASP's r²SCAN+rVV10 elastic constants. For those a learned potential proposed how the ions follow a strain.", "known_error": "For about 75 oxides and nitrides, the value at 300 K was a median 1.0 times the measured one, and 0.7 to 1.6 for eight in ten. Such cells' Young's moduli average about a fifth under the measured ones, so the speeds are probably a tenth low.", "longitudinal_and_transverse_speeds_km_per_s": [4.54, 2.24], "at_300_k_w_per_m_k": 0.72, "at_high_temperature_w_per_m_k": 0.78}, "thermodynamics": {"method": "Our harmonic sums over the same r²SCAN+rVV10 modes of our DFT code, at constant volume.", "known_error": "They weren't checked against measurements. They leave out anharmonicity, expansion, the glass transition and the configurational entropy.", "heat_capacity_j_per_g_k": {"100 K": 0.182, "150 K": 0.253, "200 K": 0.301, "250 K": 0.331, "300 K": 0.352, "400 K": 0.377, "500 K": 0.39, "600 K": 0.398}, "vibrational_entropy_at_300_k_j_per_k_and_mole_of_atoms": 26.0, "zero_point_energy_mev_per_atom": 50.9}, "vibrations": {"method": "Our sums over the same harmonic r²SCAN+rVV10 modes and Allen–Feldman diffusivities of our DFT code, with the cells pooled. A participation ratio is 1 where all atoms share a mode's energy equally.", "known_error": "They weren't checked against measurements. In four cells of various glasses, VASP's wavenumbers agreed within about 5 cm⁻¹ (root mean square). So small a cell describes the lowest band poorly, and overstates a localised mode's participation ratio.", "columns": ["per cent of the modes", "their mean diffusivity in mm²/s", "per cent of the conductivity at 300 K", "their mean participation ratio at Γ", "per cent of the infrared intensity at Γ, by the Born charges of every cell"], "by_wavenumber_per_cm": {"0 to 50": [3.4, 0.721, 8.2, 0.23, 0.4], "50 to 100": [11.9, 0.501, 19.7, 0.28, 1.9], "100 to 150": [13.1, 0.417, 17.8, 0.32, 4.4], "150 to 200": [11.8, 0.311, 11.6, 0.41, 13.3], "200 to 250": [10.8, 0.273, 9.0, 0.41, 20.1], "250 to 300": [10.8, 0.301, 9.4, 0.37, 19.1], "300 to 350": [10.0, 0.302, 8.3, 0.35, 12.8], "350 to 400": [8.3, 0.263, 5.6, 0.33, 7.3], "400 to 450": [3.7, 0.215, 1.9, 0.29, 2.8], "450 to 500": [4.5, 0.349, 3.5, 0.33, 3.1], "500 to 550": [4.4, 0.326, 2.9, 0.26, 3.0], "550 to 600": [2.0, 0.267, 1.0, 0.16, 1.7], "600 to 650": [0.7, 0.213, 0.2, 0.08, 1.5], "650 to 700": [1.4, 0.124, 0.3, 0.07, 2.7], "700 to 750": [1.6, 0.192, 0.4, 0.08, 4.2], "750 to 800": [1.4, 0.057, 0.1, 0.05, 1.5], "800 to 850": [0.1, 0.039, 0.0, 0.04, 0.1]}}, "dielectric_response": {"method": "Perturbation theory in r²SCAN+rVV10 by our DFT code, on a shifted 2×2×2 mesh, with the ions' part from the harmonic modes at Γ. One soft mode can dominate that part in a cell, so these are medians over every cell.", "known_error": "These weren't themselves checked against measurements. In 356 oxide cells both constants were a median 2% above those of a method in VASP, whose static constant erred by about 25% against measured oxides. That one was 1.6 to 1.8 times too high for five of nine films with much La or Zr, and only 0.4 to 0.6 of the four highest measured constants, those of Nb₂O₅, SrTa₂O₆, LaLuO₃ and a bismuth borate.", "electronic_dielectric_constant": 4.39, "static_dielectric_constant": 27.0, "mean_born_charges_e": {"La": 4.11, "O": -2.62, "Ti": 3.91}}, "run_times": ["r²SCAN+rVV10 relaxation, perturbation theory with a field and Allen–Feldman sums in our DFT code, 6 runs (97 to 100 atoms): 683 to 844 s each on 16 vCPUs (AMD EPYC)."]}